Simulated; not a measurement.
{"formula": "Ru4InSn6", "space_group": "I-42m", "property": "Mössbauer parameters", "of": {"nucleus": "99Ru"}, "method": {"name": "r²SCAN", "program": "dft", "known_error": "In our tests its isomer shifts missed 11 measured ones by 0.06 mm/s on average, of a range of 1.9."}, "notes": ["The parameters are for atoms at rest. Velocities are for the γ ray of 89.4 keV. The coupling is eQVzz, for the excited level's tabulated quadrupole moment Q of +231 mb (Stone, IAEA, INDC(NDS)-0833, 2021).", "The isomer shift is against Ru metal, from the density at the nucleus by a straight line that is fitted to the measured shifts of 11 sites. Four of those are complex ions, which we calculated in salts of our own choice. We haven't compared this nucleus's calculated couplings with measured ones.", "Spin–orbit coupling is left out, which can move the gradients at and beside In and Sn. In our tests it moved some heavy elements' by next to nothing, and Bi's in Bi₂Se₃ by over half."], "structure": {"cell": {"a": 6.76, "c": 10.048}, "sites": [["Ru", "8i", 0.1794, 0.1794, 0.4221], ["In", "2a", 0, 0, 0], ["Sn", "4c", 0, 0.5, 0], ["Sn", "8i", 0.1698, 0.1698, 0.7085]], "relaxed_in": "r²SCAN", "starting_structure": "a calculated one from the Alexandria database"}, "values": {"sites": {"Ru": {"isomer_shift_mm_per_s": -0.55, "quadrupole_coupling_mm_per_s": 0.8, "Vzz_1e21_V_per_m2": 10.4, "asymmetry": 0.27, "Vzz_axis": "at 76° to its shortest bond (to Sn)"}}}, "ground_state": {"method": "r²SCAN", "program": "dft", "energy_above_hull_meV_per_atom": 66, "magnetic_order": "none"}, "notes_on_the_results": {"notes": ["By Löwdin's projections, Ru's d orbitals hold 7.62 electrons, and dxy + dx²−y² − (dxz + dyz)/2 − dz² is +0.06, with z along the axis of Vzz. These counts move charge from anions to cations, so they compare only between sites with like neighbours, and to about 0.03 electron. A positive imbalance makes Vzz more positive, but uneven p orbitals, which aren't counted, often outweigh it."]}, "run_times": {"this_property": ["r²SCAN single point with electric field gradients (11 atoms, 800 k-points): 15 s on 16 vCPUs (AMD EPYC).", "r²SCAN single point with electric field gradients (11 atoms, 432 k-points): 24 s on 4 vCPUs (AMD EPYC).", "r²SCAN single point (11 atoms, 432 k-points): 37 s on 4 vCPUs (AMD EPYC).", "Together these used 8.1 vCPU-minutes."]}}